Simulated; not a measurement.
{"formula": "KSmF4", "space_group": "Pnma", "property": "effective masses", "method": {"name": "r²SCAN without spin–orbit coupling or phonons, as the bare bands' conductivity masses, averaged over each edge's carriers at 300 K", "program": "Our DFT code and BoltzTraP2 26.3.1"}, "notes": ["A carrier's mass is the harmonic mean over directions.", "The distance to the next band is the least at one k-point, among the states within 0.1 eV of the edge.", "Real 4f levels, which are left out, can lie within the gap, and then take the place of a band edge.", "Coordinates of k are in the reciprocal axes of the conventional cell.", "The remaining notes are on the crystal's structure and ground state.", "Sm is calculated as trivalent, with its 4f electrons held in the core, so their moment and levels are left out. Its PAW file is pslibrary's, regenerated with an added f projector that was set by agreement with VASP.", "Sm's empty 4f level may really lie below the conduction band, and narrow the gap.", "The gap in r²SCAN is usually too narrow, unless a real 4f level lies inside it."], "caution": "Some of these results are doubtful; see the notes after them.", "structure": {"cell": {"a": 6.154, "b": 3.673, "c": 15.447}, "sites": [["K", "4c", 0.2226, 0.25, 0.2024], ["Sm", "4c", 0.2514, 0.25, 0.9401], ["F", "4c", 0.0045, 0.25, 0.058], ["F", "4c", 0.0913, 0.25, 0.8082], ["F", "4c", 0.1045, 0.25, 0.3669], ["F", "4c", 0.1357, 0.25, 0.5367]], "relaxed_in": "r²SCAN", "starting_structure": "a measured one from the Crystallography Open Database"}, "values": {"electron_mass_mₑ": 0.76, "electron_masses_by_direction_mₑ": {"along b": 0.66, "along a": 0.67, "along c": 1.1}, "electron_density_of_states_mass_mₑ": 0.71, "effective_density_of_conduction_states_at_300_K_per_cm3": 1.5e+19, "conduction_bottom_at": "Γ", "distance_to_the_next_conduction_band_eV": 0.02, "hole_mass_mₑ": 18, "hole_masses_by_direction_mₑ": {"along b": 14, "along c": 20, "along a": 22}, "hole_density_of_states_mass_mₑ": 23, "effective_density_of_valence_states_at_300_K_per_cm3": 2.8e+21, "valence_top_at": "near k = (0.01, 0.22, 0.08)", "distance_to_the_next_valence_band_eV": 0.0}, "ground_state": {"method": "r²SCAN", "program": "our DFT code", "energy_above_hull_meV_per_atom": 0, "magnetic_order_without_4f_moments": "none"}, "notes_on_the_results": {"notes": ["The remaining notes are on the crystal's structure and ground state.", "Learned potentials relaxed some other structures of this formula and put them higher, and DFT didn't calculate them, so one may still be lower."], "on_the_method": {"known_error": "We have no test on bands as narrow as its holes', whose masses depend strongly on the functional, and whose real carriers often hop as small polarons."}}, "run_times": {"this_property": ["Our DFT code, r²SCAN single point with band energies, 5 runs (24 atoms, 24 k-points): from 7 s (bands at 36 k-points) to 33 s (bands at 320 k-points) on 16 vCPUs (AMD EPYC), summing to 1.8 min.", "Our DFT code, r²SCAN single point with band energies (24 atoms, 24 k-points, bands at 1 k-point): 13 s on 4 vCPUs (AMD EPYC).", "BoltzTraP2, band interpolation and Boltzmann transport (24 atoms, 16 bands, 341 irreducible k-points): 7 s on 4 vCPUs (AMD EPYC).", "Together these used 30 vCPU-minutes."]}}